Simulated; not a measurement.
{"subject": "A step of wet etching: the Si–Si bond of SiH₂(OH)–SiH₂SiH₃, attacked in water by H₂O₂, as an oxidant, with 3 further water molecules", "context": "The cluster is a free molecule that stands for one site of silicon, with no lattice to hold it. The etchant is met in peroxide baths. Clusters and etchants are crossed systematically, so this needn't be a workable etch, and one step's rate isn't a film's etch rate.", "cluster_smiles": "O[SiH2:1][SiH2:2][SiH3]", "etchant_smiles": "[OH:3][OH:4]", "numbered_atoms": "1 is the centre, 2 leaves it, and 3 or an atom like it attacks, and parts from 4. Protons on N, O, S and halogens are free to move, so the names are of the starting forms.", "total_charge": 0, "method": {"search": "A learned potential (OrbMol-v2), with a correction for the solvent that we fitted to DFT, searched at random for the complexes, intermediates and saddles, with protons passing directly or by way of the other molecules. It kept only paths on which the named etchant breaks the named bond, though a water may bind the centre too, and which leave the cluster's other bonds whole. So an attack by another of the molecules, on another bond or on a capping group may be faster. Most of that search ran on a quicker network that we taught to copy the potential, which then refined the lowest. All structures are closed shells, so no path by way of radicals, or of the solid's own electrons and holes, was searched.", "structures_and_vibrations": "B3LYP-D4 in PySCF, in a C-PCM continuum of water with SMD's radii (but at least 2 Å for metals), then converged the lowest candidates, followed each saddle downhill to both its ends by relaxations in short steps, and gave the vibrations, by differences of its forces. Its basis is def2-SVP on H to F, and def2-TZVP on heavier atoms without the main groups' f functions, with diffuse functions on N, chalcogens and halogens. Every structure, vibration and energy here is from DFT or beyond. ", "energies": "Final energies are single points by PySCF, in the def2-TZVPD basis with density fitting, in SMD's continuum of water at 25 °C, with SMD18's radii for Br and I and at least 2 Å for each metal. Elements past Kr have def2's scalar-relativistic core potentials, and there is no other relativity, no spin–orbit coupling and no counterpoise correction. The second continuum is C-PCM, with 1.2 times the van der Waals radii (1.32 Å for H, and at least 2.4 Å for metals) and no surface tensions. The values in a vacuum are on the same structures. There most ions with two or more negative charges don't bind their last electrons, which only the basis holds in. CCSD(T) is a composite estimate of its basis limit in a vacuum, with ωB97M-V's solvation energy added: Hartree–Fock in quadruple zeta, MP2's correlation extrapolated from triple and quadruple zeta (both by PySCF), and Psi4's DLPNO-CCSD(T) less its local MP2 in triple zeta, with its normal cut-offs, but for a tight one on pairs and looser ones on triples. The bases are jun-cc-pV(n+d)Z for H, B to F and Al to Cl, cc-pwCVnZ for the d block, and aug-cc-pwCVnZ less its highest diffuse shell for the heavier p block, with core potentials from Cu on. The d block's outer cores and the heavier p block's d shells are correlated, and other cores are frozen. On 14 small reactions of ours, the local approximation was 0.014 eV (0.6% of their mean size) from canonical CCSD(T) on average, and at most 0.04 eV (3%), and bound every complex a little too weakly.", "charges_and_bond_orders": "Charges, Wiberg's bond orders (both in intrinsic atomic orbitals) and frontier levels are ωB97M-V's in SMD. Atoms are numbered by their lines in that point's own structure, and angles are in degrees.", "free_energies": "A free energy adds to each method's energy the zero-point and thermal terms of a rigid rotor and harmonic oscillator, with Grimme's free-rotor entropy for soft modes, at 1 mol/L. Each state is the lowest arrangement that was found for it, with no symmetry number or entropy of conformers, so values are for one bond. Changes of conformer and of hydrogen bonds, the moves of protons away from an intermediate's centre or within the reactants' and products' complexes, and a metal's uptake of water are all taken to be fast.", "barriers_and_rates": "The barrier is the largest rise in free energy along the path, from the separate reactants, their complex, or any intermediate that is reached before that rise's top. B3LYP-D4, with estimated thermal terms, judges which minima off the path are so reached. But where such a minimum seemed deep enough to raise the barrier, and its way in lay within about 30 kJ/mol of that top, ωB97M-V at 25 °C settles it for all methods. Every method's barrier is along the path that is lowest by ωB97M-V, which needn't be its own lowest. Rates are Eyring's, with no tunnelling or recrossing. The continuum is that of pure water at 25 °C at every temperature, which is a rough stand-in for a hot or concentrated bath, and its own entropy is counted in the energy. Bringing molecules together costs a gas's entropy here, so a barrier from the separate reactants probably grows too fast with temperature, by roughly 15 kJ/mol in 100 K, and these rates give no reliable activation energy."}, "known_errors": "These calculations missed their check against measurements, in every method. On 31 measured rates of molecules in water, ωB97M-V's barriers are 13 kJ/mol (17%) off on average, which is over a hundredfold in rate. It orders 49 of 53 clearly different pairs of molecules' rates rightly, but its differences are about as far off as the measured ones are large. Against 19 etch rates of Si, Ge and their compounds, each taken as one site's barrier, it's 27 kJ/mol (30%) off, and orders only 16 of 21 clear pairs rightly, so it doesn't predict selectivities. Its 22 activation energies are 30 kJ/mol (51%) too low on average. No molecule tested an oxidation, fluoride's attack on Si, or any bond of Si or Ge but Si–O, and nothing tested HfO₂, ZrO₂, a low-k film or any III–V compound but AlN. For Si–Si and Si–H bonds, ωB97M-V's barriers are 4 kJ/mol (5%) off on average against five etch rates of silicon, in baths with no oxidant. In our oxidations by peroxides, ωB97M-V is on average 14 kJ/mol (about 12% of the barrier) above CCSD(T) at 100 highest saddles whose O–O is over 1.7 Å, by up to 49, but on average level with it at 292 shorter ones. So a barrier with a long O–O is probably too high, and its choice between two mechanisms with unlike O–O lengths is unreliable. The products' complex is the lowest oxidised form that was found, which may lie further steps beyond the last saddle. In our own tests, three new searches in place of the one, with an earlier and less thorough way of following them up, moved 102 barriers by 4 kJ/mol (6%) on average, 13 of them by over 10, and by at most 26. Converging and vibrating the structures again in a triple-zeta basis on every atom moved 21 smaller cases' barriers by 1.2 kJ/mol (1.4%) on average, and by at most 4. The forces leave out the grid's response. Adding it, on a finer grid, moved 34 structures' free energies by 0.3 kJ/mol on average (0.4% of a typical barrier), and by at most 3.", "separate_reactants": {"about": "The zero of every level is the cluster alone at 1 mol/L, and the etchant together with its waters at 1 mol/L, each in the continuum.", "cluster": {"centre": "Si2", "centre's_charge": 0.89, "centre's_neighbours": [{"atoms": "Si2–Si3", "group": "SiH₂(Si), which leaves", "length_ang": 2.351, "bond_order": 0.96, "charge": 0.15}, {"atoms": "Si2–O1", "group": "OH", "length_ang": 1.669, "bond_order": 0.74, "charge": -0.91, "hydrogen_bonds_accepted": 0, "angle_from_the_leaving_atom": 111}, {"atoms": "Si2–H6", "group": "H", "length_ang": 1.483, "bond_order": 0.93, "charge": -0.15, "angle_from_the_leaving_atom": 112}, {"atoms": "Si2–H7", "group": "H", "length_ang": 1.489, "bond_order": 0.9, "charge": -0.18, "angle_from_the_leaving_atom": 109}], "highest_filled_eV": -9.56, "lowest_empty_eV": 0.748}, "etchant_with_its_waters": {"molecules": "H₂O₂ + 3 H₂O", "highest_filled_eV": -10.452}}, "mechanism": "oxidation in several steps", "lowest_path_found": [{"point": "the reactants' complex", "molecules": "Si₃H₈O + H₂O₂ + 3 H₂O", "free_energy_at_25_C_kJ_per_mol": {"ωB97M-V": 22.6, "PBE0-D3(BJ)": 19.5, "r²SCAN-D4": 17.1, "LC-ωPBE-D3(BJ)": 25.1, "CCSD(T)": 26.2, "ωB97M-V in C-PCM": 22.4}, "energy_without_thermal_terms_by_ωB97M-V_kJ_per_mol": -35.4, "centre": "Si2", "centre's_charge": 0.87, "centre's_neighbours": [{"atoms": "Si2–Si3", "group": "SiH₂(Si), which leaves", "length_ang": 2.352, "bond_order": 0.96, "charge": 0.14}, {"atoms": "Si2–O1", "group": "OH", "length_ang": 1.666, "bond_order": 0.74, "charge": -0.9, "hydrogen_bonds_accepted": 1, "angle_from_the_leaving_atom": 111}, {"atoms": "Si2–H11", "group": "H", "length_ang": 1.484, "bond_order": 0.93, "charge": -0.15, "angle_from_the_leaving_atom": 111}, {"atoms": "Si2–H12", "group": "H", "length_ang": 1.489, "bond_order": 0.91, "charge": -0.17, "angle_from_the_leaving_atom": 111}]}, {"point": "saddle 1", "what": "Between the two ends of its descents, Si2–O6 forms and H24 moves from O6 to O8.", "unstable_mode_per_cm": "276i", "that_mode_mostly_changes": ["O6–H24", "O8–H24"], "free_energy_at_25_C_kJ_per_mol": {"ωB97M-V": 76.0, "PBE0-D3(BJ)": 71.2, "r²SCAN-D4": 59.8, "LC-ωPBE-D3(BJ)": 77.8, "CCSD(T)": 86.5, "ωB97M-V in C-PCM": 79.6}, "energy_without_thermal_terms_by_ωB97M-V_kJ_per_mol": 16.8, "centre": "Si2", "centre's_charge": 0.9, "centre's_neighbours": [{"atoms": "Si2–Si3", "group": "SiH₂(Si), which leaves", "length_ang": 2.372, "bond_order": 0.91, "charge": 0.14}, {"atoms": "Si2–O1", "group": "OH", "length_ang": 1.72, "bond_order": 0.65, "charge": -0.87, "hydrogen_bonds_accepted": 1, "angle_from_the_leaving_atom": 125}, {"atoms": "Si2–O6", "group": "O(O)", "length_ang": 1.989, "bond_order": 0.33, "charge": -0.49, "hydrogen_bonds_accepted": 1, "angle_from_the_leaving_atom": 85}, {"atoms": "Si2–H11", "group": "H", "length_ang": 1.49, "bond_order": 0.88, "charge": -0.2, "angle_from_the_leaving_atom": 116}, {"atoms": "Si2–H12", "group": "H", "length_ang": 1.534, "bond_order": 0.8, "charge": -0.27, "angle_from_the_leaving_atom": 95}], "other_changing_bonds": [{"atoms": "O6–H24", "length_ang": 1.323, "bond_order": 0.33}, {"atoms": "O8–H24", "length_ang": 1.122, "bond_order": 0.52}]}, {"point": "intermediate 1", "what": "an adduct", "molecules": "Si₃H₉O₃⁻ + H₃O⁺ + 2 H₂O", "free_energy_at_25_C_kJ_per_mol": {"ωB97M-V": 74.9, "PBE0-D3(BJ)": 69.4, "r²SCAN-D4": 58.2, "LC-ωPBE-D3(BJ)": 77.5, "CCSD(T)": 85.4, "ωB97M-V in C-PCM": 80.8}, "energy_without_thermal_terms_by_ωB97M-V_kJ_per_mol": 11.6, "centre": "Si2", "centre's_charge": 0.91, "centre's_neighbours": [{"atoms": "Si2–Si3", "group": "SiH₂(Si), which leaves", "length_ang": 2.364, "bond_order": 0.9, "charge": 0.13}, {"atoms": "Si2–O1", "group": "OH", "length_ang": 1.723, "bond_order": 0.64, "charge": -0.87, "hydrogen_bonds_accepted": 1, "angle_from_the_leaving_atom": 123}, {"atoms": "Si2–O6", "group": "O(O)", "length_ang": 1.921, "bond_order": 0.37, "charge": -0.51, "hydrogen_bonds_accepted": 1, "angle_from_the_leaving_atom": 87}, {"atoms": "Si2–H11", "group": "H", "length_ang": 1.493, "bond_order": 0.88, "charge": -0.2, "angle_from_the_leaving_atom": 119}, {"atoms": "Si2–H12", "group": "H", "length_ang": 1.544, "bond_order": 0.78, "charge": -0.28, "angle_from_the_leaving_atom": 90}]}, {"point": "saddle 2", "what": "Between the two ends of its descents, Si3–O6 forms, Si2–Si3 breaks, O5–O6 breaks and H20 moves from O7 to O5.", "unstable_mode_per_cm": "485i", "that_mode_mostly_changes": ["O5–O6", "Si3–O6"], "free_energy_at_25_C_kJ_per_mol": {"ωB97M-V": 107.3, "PBE0-D3(BJ)": 91.5, "r²SCAN-D4": 56.4, "LC-ωPBE-D3(BJ)": 127.9, "CCSD(T)": 107.4, "ωB97M-V in C-PCM": 107.9}, "energy_without_thermal_terms_by_ωB97M-V_kJ_per_mol": 46.0, "centre": "Si2", "centre's_charge": 1.03, "centre's_neighbours": [{"atoms": "Si2–Si3", "group": "SiH₂(Si), which leaves", "length_ang": 2.433, "bond_order": 0.72, "charge": 0.15}, {"atoms": "Si2–O1", "group": "OH", "length_ang": 1.719, "bond_order": 0.63, "charge": -0.85, "hydrogen_bonds_accepted": 1, "angle_from_the_leaving_atom": 125}, {"atoms": "Si2–O6", "group": "O(O)", "length_ang": 1.769, "bond_order": 0.52, "charge": -0.58, "hydrogen_bonds_accepted": 1, "angle_from_the_leaving_atom": 75}, {"atoms": "Si2–H11", "group": "H", "length_ang": 1.536, "bond_order": 0.76, "charge": -0.27, "angle_from_the_leaving_atom": 85}, {"atoms": "Si2–H12", "group": "H", "length_ang": 1.492, "bond_order": 0.86, "charge": -0.21, "angle_from_the_leaving_atom": 122}], "other_changing_bonds": [{"atoms": "Si3–O6", "length_ang": 2.6, "bond_order": 0.15}, {"atoms": "O5–O6", "length_ang": 1.639, "bond_order": 0.79}, {"atoms": "O5–H20", "length_ang": 1.547, "bond_order": 0.18}, {"atoms": "O7–H20", "length_ang": 1.028, "bond_order": 0.65}]}, {"point": "the products' complex", "molecules": "Si₃H₈O₂ + 4 H₂O", "free_energy_at_25_C_kJ_per_mol": {"ωB97M-V": -504.4, "PBE0-D3(BJ)": -481.4, "r²SCAN-D4": -495.7, "LC-ωPBE-D3(BJ)": -492.4, "CCSD(T)": -507.8, "ωB97M-V in C-PCM": -506.2}, "energy_without_thermal_terms_by_ωB97M-V_kJ_per_mol": -568.1, "centre": "Si2", "centre's_charge": 1.36, "centre's_neighbours": [{"atoms": "Si2–Si3", "group": "SiH₂(O)(Si), which leaves", "length_ang": 3.096, "bond_order": 0, "charge": 0.84}, {"atoms": "Si2–O1", "group": "OH", "length_ang": 1.633, "bond_order": 0.81, "charge": -0.94, "hydrogen_bonds_accepted": 0}, {"atoms": "Si2–O6", "group": "O(Si)", "length_ang": 1.66, "bond_order": 0.7, "charge": -1.0, "hydrogen_bonds_accepted": 1}, {"atoms": "Si2–H11", "group": "H", "length_ang": 1.477, "bond_order": 0.88, "charge": -0.19}, {"atoms": "Si2–H12", "group": "H", "length_ang": 1.478, "bond_order": 0.87, "charge": -0.2}]}], "barrier": {"at_25_C_kJ_per_mol": {"ωB97M-V": 107.3, "PBE0-D3(BJ)": 91.5, "r²SCAN-D4": 59.8, "LC-ωPBE-D3(BJ)": 127.9, "CCSD(T)": 107.4, "ωB97M-V in C-PCM": 107.9}, "range_over_the_methods_kJ_per_mol": 68.1, "that_range_as_percent_of_ωB97M-V's_barrier": 63, "by_ωB97M-V_it_runs": "from the separate reactants to saddle 2", "its_parts_by_ωB97M-V_kJ_per_mol": {"energy_in_a_vacuum": -7.2, "the_continuum": 53.2, "zero_point_energy": 3.8, "thermal_enthalpy": -4.6, "minus_T_times_entropy": 62.0}, "the_same_rise_by_the_structures'_B3LYP-D4_kJ_per_mol": 95.6}, "rates": [{"celsius": 25, "barrier_by_ωB97M-V_kJ_per_mol": 107.3, "log10_of_the_rate_per_second_with_1_mol_per_L_of_etchant": {"ωB97M-V": -6.0, "PBE0-D3(BJ)": -3.2, "r²SCAN-D4": 2.3, "LC-ωPBE-D3(BJ)": -9.6, "CCSD(T)": -6.0, "ωB97M-V in C-PCM": -6.1}, "log10_of_the_dilute_rate_constant_from_the_separate_reactants_by_ωB97M-V_L_per_mol_s": -6.0}, {"celsius": 80, "barrier_by_ωB97M-V_kJ_per_mol": 118.9, "log10_of_the_rate_per_second_with_1_mol_per_L_of_etchant": {"ωB97M-V": -4.7, "PBE0-D3(BJ)": -2.4, "r²SCAN-D4": 2.4, "LC-ωPBE-D3(BJ)": -7.8, "CCSD(T)": -4.7, "ωB97M-V in C-PCM": -4.8}}], "net_reaction": {"about": "That bond's reaction with the neutral reagent, between separate molecules in the continuum with no explicit water, each at 1 mol/L but for water, which is pure. The path's own products may differ from these, as by taking up water. Against eight measured equilibria, ωB97M-V's net reactions are 28 kJ/mol (109%) too favourable for the four in which HF replaces a borate's OH, and 6 (47%) off on average for the rest.", "smiles": "OO + O[SiH2][SiH2][SiH3] >> O + O[SiH2]O[SiH2][SiH3]", "free_energy_at_25_C_kJ_per_mol": {"ωB97M-V": -523.4, "PBE0-D3(BJ)": -496.2, "r²SCAN-D4": -510.6, "LC-ωPBE-D3(BJ)": -511.6, "CCSD(T)": -532.3, "ωB97M-V in C-PCM": -525.7}, "energy_without_thermal_terms_by_ωB97M-V_kJ_per_mol": -541.1}, "starts_in_the_search": 8964, "series": ["SiH₂(OH) bound to a larger piece of Si or SiGe, in which what changes is the group that leaves", "SiH₂(OH)–SiH₂SiH₃ with each etchant"], "structures_ang": {"the separate cluster": ["O -0.859 -1.556 -1.752", "Si -1.273 -1.316 -0.153", "Si 0.473 -0.283 1.036", "Si 1.061 1.743 0.005", "H -0.569 -0.792 -2.273", "H -1.575 -2.674 0.361", "H -2.504 -0.485 -0.049", "H 0.031 -0.023 2.435", "H 1.660 -1.181 1.081", "H -0.101 2.670 0.006", "H 1.463 1.496 -1.406", "H 2.194 2.401 0.709"], "the reactants' complex": ["O -1.345 0.684 -1.252", "Si -1.908 1.817 -0.168", "Si -0.875 1.564 1.929", "Si 1.461 1.706 1.732", "O 1.790 -1.752 -1.258", "O 0.877 -2.520 -2.070", "O 0.688 -2.051 1.301", "O 1.245 0.699 -2.156", "O -1.314 -1.881 -0.517", "H -1.396 -0.274 -0.980", "H -1.573 3.137 -0.758", "H -3.389 1.721 -0.041", "H -1.259 0.258 2.531", "H -1.352 2.644 2.840", "H 1.836 3.061 1.245", "H 2.123 1.482 3.045", "H 1.976 0.703 0.768", "H 1.652 -0.818 -1.598", "H 0.012 -2.391 -1.603", "H 0.880 -2.946 1.622", "H 1.235 -1.950 0.488", "H 1.238 0.731 -3.125", "H 0.296 0.766 -1.889", "H -2.125 -2.397 -0.391", "H -0.772 -1.993 0.305"], "saddle 1": ["O 0.759 -0.423 -2.453", "Si -0.793 0.139 -1.970", "Si -1.941 -0.530 -0.006", "Si -2.299 1.165 1.580", "O 1.304 2.029 -1.429", "O 0.275 1.271 -0.731", "O 2.554 -1.534 -0.718", "O 1.710 0.262 0.963", "O 0.620 -0.935 3.046", "H 0.723 -0.995 -3.234", "H -1.265 1.408 -2.593", "H -1.533 -0.841 -2.890", "H -3.278 -1.056 -0.414", "H -1.236 -1.663 0.666", "H -3.170 0.714 2.702", "H -1.022 1.648 2.167", "H -2.971 2.327 0.935", "H 1.682 1.342 -2.016", "H -0.104 -1.525 2.780", "H 1.950 -1.172 -1.416", "H 3.452 -1.390 -1.053", "H 2.141 -0.477 0.421", "H 1.239 -0.167 1.741", "H 0.987 0.723 0.239", "H 0.216 -0.320 3.680"], "intermediate 1": ["O 0.670 0.161 -2.246", "Si -0.898 0.734 -1.824", "Si -2.087 -0.028 0.073", "Si -1.330 -2.192 0.585", "O 1.071 2.690 -1.296", "O 0.042 1.901 -0.623", "O 2.390 -0.810 -0.361", "O 1.462 1.011 1.208", "O 0.207 0.158 3.336", "H 0.658 -0.449 -2.998", "H -1.390 1.936 -2.559", "H -1.605 -0.323 -2.700", "H -2.059 0.777 1.330", "H -3.520 -0.155 -0.330", "H -2.191 -2.873 1.592", "H -1.317 -3.037 -0.641", "H 0.054 -2.161 1.126", "H 1.538 2.001 -1.811", "H 0.289 -0.803 3.450", "H 1.815 -0.505 -1.110", "H 3.300 -0.640 -0.649", "H 1.909 0.239 0.712", "H 0.958 0.649 2.008", "H 0.780 1.402 0.483", "H -0.747 0.315 3.245"], "saddle 2": ["O -2.136 0.380 -0.067", "Si -1.128 1.752 -0.309", "Si 1.007 2.116 0.800", "Si 0.907 0.749 2.706", "O -0.489 0.064 -2.593", "O 0.058 0.851 -1.263", "O -1.627 -1.776 -1.282", "O 0.165 -3.045 0.020", "O 1.921 -1.187 -0.795", "H -2.863 0.509 0.559", "H -1.731 2.508 0.885", "H -1.605 2.641 -1.410", "H 2.338 1.918 0.159", "H 0.952 3.543 1.242", "H -0.410 0.894 3.384", "H 1.966 1.065 3.706", "H 1.063 -0.679 2.320", "H 0.363 -0.060 -3.047", "H 0.922 -2.444 -0.218", "H -1.091 -1.209 -1.951", "H -0.945 -2.344 -0.755", "H 2.611 -0.895 -0.180", "H 0.384 -3.911 -0.358", "H 1.306 -0.423 -0.887", "H -1.940 -1.018 -0.664"], "the products' complex": ["O -1.173 1.600 -1.055", "Si 0.444 1.836 -1.047", "Si 1.088 1.138 1.899", "Si -1.129 1.396 2.638", "O -1.948 -0.902 -1.450", "O 1.151 1.048 0.232", "O -0.860 -2.347 0.669", "O 1.555 -1.653 -0.537", "O 0.231 -1.720 -2.981", "H -1.511 0.664 -1.197", "H 0.661 3.290 -0.902", "H 1.098 1.286 -2.253", "H 1.684 -0.120 2.410", "H 1.928 2.280 2.346", "H -1.703 2.670 2.132", "H -1.149 1.420 4.125", "H -1.968 0.266 2.165", "H -1.271 -1.195 -2.105", "H 1.624 -0.713 -0.272", "H -0.916 -1.928 1.542", "H -1.692 -1.393 -0.634", "H 0.057 -2.170 0.359", "H 2.426 -2.042 -0.363", "H 0.566 -1.000 -3.537", "H 0.808 -1.711 -2.183"]}, "run_times": ["search by a learned potential (OrbMol-v2) plus a model of solvation (25 atoms): 961 s on 32 vCPUs (Intel Xeon).", "convergence of saddles, with the descents to their ends, by B3LYP-D4 in C-PCM water, in PySCF, 3 runs (25 atoms): 504 to 711 s each on 8 vCPUs (AMD EPYC).", "relaxation of the lowest candidates by B3LYP-D4 in C-PCM water, in PySCF, 3 runs (25 atoms): 326 to 386 s each on 8 vCPUs (AMD EPYC).", "vibrations by B3LYP-D4 in C-PCM water, in PySCF, 5 runs (25 atoms): 556 to 716 s each on 16 vCPUs (AMD EPYC, Intel Xeon).", "def2-TZVPD single points in PySCF, in four functionals in SMD water, and in ωB97M-V also in C-PCM and a vacuum, 12 runs (3 to 25 atoms): 18 to 858 s each on 4 vCPUs (AMD EPYC, Intel Xeon).", "search by a learned potential (OrbMol-v2) plus a model of solvation, 3 runs (12 to 13 atoms): 78 to 121 s each on 16 vCPUs (AMD EPYC).", "relaxation of the lowest candidates by B3LYP-D4 in C-PCM water, in PySCF, 5 runs (3 to 13 atoms): 17 to 135 s each on 4 vCPUs (AMD EPYC).", "vibrations by B3LYP-D4 in C-PCM water, in PySCF, 5 runs (3 to 13 atoms): 7 to 263 s each on 4 vCPUs (AMD EPYC, Intel Xeon).", "search by a learned potential (OrbMol-v2) plus a model of solvation, 2 runs (3 to 4 atoms): 10 to 60 s each on 4 vCPUs (AMD EPYC)."]}